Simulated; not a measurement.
{"formula": "YNb2Ni9", "space_group": "R-3m", "property": "Bader charges", "method": {"name": "r²SCAN, with Bader's analysis of the density", "program": "our DFT code", "known_error": "In our tests on over 100 crystals, our DFT code's and VASP's mean charges of an element differed by 0.01 e in the median, and by about 0.3 e at most, in perchlorates, where our DFT code's match a calculation with all the electrons."}, "notes": ["Sites are numbered by element in the order of the structure's list, and are given only where an element's atoms differ by 0.05 e or more.", "A Bader charge is not an oxidation state: in a salt it's usually smaller, and in an alloy it also counts how the atoms share the space.", "Our own script averages the atoms' charges, and gives any maximum of the density on a bond between two like atoms of a non-metal or metalloid to those atoms.", "Electrons between the atoms, as in an electride, count as an atom's unless the density has a maximum there."], "caution": "The crystal's structure or ground state is in some doubt; see the notes after the results.", "values": {"mean_charges_e": {"Y": 1.68, "Nb": 1.07, "Ni": -0.42}, "charges_of_unlike_sites_e": {"Ni1": -0.43, "Ni2": -0.36, "Ni3": -0.45}, "mean_basin_volumes_Å3": {"Y": 13.6, "Nb": 14.4, "Ni": 12.5}}, "structure": {"cell": {"a": 4.779, "c": 23.432}, "sites": [["Y", "3a", 0, 0, 0], ["Nb", "6c", 0, 0, 0.1425], ["Ni", "3b", 0, 0, 0.5], ["Ni", "6c", 0, 0, 0.3336], ["Ni", "18h", 0.1645, 0.8355, 0.2474]], "relaxed_in": "r²SCAN", "starting_structure": "a calculated one from the Alexandria database"}, "ground_state": {"method": "r²SCAN", "program": "our DFT code", "energy_above_hull_meV_per_atom": 67, "magnetic_order": "ferromagnetic", "kind_of_order_is_decided_in_this_method": false}, "notes_on_the_results": {"notes": ["The remaining notes are on the crystal's structure and ground state.", "The magnetic order is undecided, since the lowest states are too close to rank with confidence. DFT often gives a metal weak moments that the real one lacks, so this one's may not be real."]}, "run_times": {"this_property": ["Our DFT code, r²SCAN single point with Bader charges (12 atoms, 784 k-points, spin-polarised): 49 s on 16 vCPUs (AMD EPYC)."]}}